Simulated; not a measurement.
{"formula": "Eu4OBr6", "space_group": "P6_3mc", "property": "band gap", "method": {"name": "HSE06, without phonons or spin–orbit coupling", "program": "our DFT code", "known_error": "In our tests on three rock-salt chalcogenides of divalent europium, HSE06's gap was 1 to 1.5 eV narrower than the measured one, and we have no test on its other compounds."}, "notes": ["The least direct gap is taken within one spin.", "With divalent europium this gap depends on the code: VASP's is usually about 0.3 eV narrower than our DFT code's.", "HSE06 with spin–orbit coupling isn't set up here for magnets.", "The remaining notes are on the crystal's structure and ground state.", "r²SCAN can make the volume of a compound of divalent Eu 5% too small.", "r²SCAN puts europium's filled 4f states too high, so the real gap may be much wider than r²SCAN's.", "r²SCAN+rVV10 can choose the wrong magnetic order, or give one to a crystal that really has none."], "values": {"band_gap_eV": 3.12, "gap_type": "indirect", "valence_top_at": "K", "conduction_bottom_at": "Γ", "least_direct_gap_eV": 3.16, "least_direct_gap_at": "Γ", "band_gap_with_spin_orbit_eV": null}, "structure": {"cell": {"a": 9.734, "c": 7.421}, "sites": [["Eu", "2b", "1/3", "2/3", 0], ["Eu", "6c", 0.2002, 0.7998, 0.4151], ["O", "2b", "1/3", "2/3", 0.3149], ["Br", "6c", 0.1376, 0.8624, 0.028], ["Br", "6c", 0.4668, 0.5332, 0.7102]], "relaxed_in": "r²SCAN+rVV10", "starting_structure": "a measured one from the Crystallography Open Database"}, "ground_state": {"method": "r²SCAN+rVV10", "program": "our DFT code", "energy_above_hull_meV_per_atom": 0, "band_gap_eV": 1.23, "magnetic_order": "ferromagnetic"}, "notes_on_the_results": {"notes": ["Both edges belong to the majority spin."]}, "run_times": {"this_property": ["Our DFT code, HSE06 single point with band energies (22 atoms, 3×3×3 k-mesh, bands at 5 k-points, spin-polarised): 2.2 min on 32 vCPUs (AMD EPYC)."]}}